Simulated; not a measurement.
{"property": "adsorption energy", "adsorbate": "aniline", "adsorbate_name": "aniline", "adsorbate_formula": "C6H7N", "surface": "bare Cu₂O(111)", "series": ["Adsorption of ammonia and the primary amines, RNH2, on bare Cu₂O(111), changing the group R", "Adsorption of substituted benzenes on bare Cu₂O(111), changing the substituent", "Adsorption of aniline on bare oxides, changing the oxide"], "definition": "The energy of the slab with one adsorbate, less those of the relaxed clean slab and the free adsorbate, so that a negative one means binding. It has no zero-point, thermal or spin–orbit term.", "method": "Plane-wave PAW DFT, with a dipole correction and Gaussian smearing of 0.01 eV, extrapolated to none. r²SCAN+rVV10 relaxed the slabs at a cutoff of 570 eV with the Γ point. rev-vdW-DF2, RPBE-D3, HSE06-D3 and ωB97M-V are self-consistent single points on those structures, at 510 eV (570 for ωB97M-V). D3 is the dftd3 library's, with zero damping for RPBE and Becke–Johnson damping for HSE06. The free adsorbate is in a box, at Γ, relaxed from a conformer that the learned potential OrbMol chose. The DFT code's cutoffs are the middle of a smooth edge, and its single points have its search for lower electronic states. The slab's runs have no spin, and that with the adsorbate was tested for a magnetic state.", "slab": "The slab was cut from the bulk crystal, with 4 trilayers, of which the lowest 2 are held. Its back is bare and relaxed. Its cell has 32 O and 64 Cu, and one adsorbate on one side, which is 0.81 per nm².", "search": "The learned potential PET-MAD with D3 and another learned potential proposed poses from 240 starts and 64 further moves. DFT took a few steps in 10 trials, and went on to relax 4. The search was for the whole molecule, and didn't look for its reactions, whose products may lie much lower. Starts were put in contact, so a barrier may lie between the gas and a structure here.", "known_errors": "Against 25 measured energies of small molecules on bare MgO, TiO₂ and ZnO, r²SCAN+rVV10 passed our check. It missed them by 0.12 eV on average (20% of their mean), always binding too strongly, and changes between like cases by 0.08 eV (23%). The other methods' errors in the energies were 9% in rev-vdW-DF2, 17% in RPBE-D3, 24% in HSE06-D3 and 19% in ωB97M-V. In 76 adsorptions of molecules on silicon and, less often, its oxide and nitride, mostly weak ones, the mean differences from our values corrected to CCSD(T) were 8% (0.05 eV) for r²SCAN+rVV10, 10% for rev-vdW-DF2, 12% for ωB97M-V, 15% for RPBE-D3 and 17% for HSE06-D3. In 70 random cases, two searches that were at least as thorough as this one differed by over 0.05 eV in five (by up to 1.2 eV, or about 50%), and in a sixth only one of them found a minimum with the molecule whole. So a lower structure is missed in a few per cent or more. In 25 cases, 1.3 to 2 times the area moved the energy by 0.02 eV on average (1%), and 0.19 at most. In 27 cases on nine crystalline faces, a slab half as thick again moved it by 0.01 eV on average (1%) and 0.08 at most, but on rutile TiO₂(110) the thickness moved it by up to 0.3 eV (12%).", "notes": ["This is the stoichiometric face, whose singly bonded Cu have sunk sideways, 1.6 Å from their sites, and move easily. A face without them may be more stable, and wasn't tried.", "Relaxed again without the adsorbate, the slab ended 0.11 eV below its first form in r²SCAN+rVV10, and the energies count from that lower one. The search was then made again on the lowered slab, and its counts are of that second one."], "adsorption_energy_eV": {"r²SCAN+rVV10": -1.81, "rev-vdW-DF2": -1.56, "RPBE-D3": -1.81, "HSE06-D3": -1.98, "ωB97M-V": -1.99}, "agreement": "The 5 functionals agree on the sign. They span 0.43 eV, or 24% of r²SCAN+rVV10's value.", "log10_of_the_desorption_rate_per_s": {"about": "Only an estimate, which takes the binding energy for the barrier. Its prefactor of 1e16 per second is assumed, and could be off by two or three powers of ten. Each 0.1 eV of error in the energy is about another, and r²SCAN+rVV10 mostly binds too strongly, so the true rate is probably higher, and may lie outside the range. A reaction may come first.", "150 °C": {"r²SCAN+rVV10": -6, "range_over_the_functionals": [-8, -3]}, "300 °C": {"r²SCAN+rVV10": 0, "range_over_the_functionals": [-1, 2]}}, "in_r²SCAN+rVV10": {"geometry": {"about": "A bond here is a distance within 0.4 Å of the sum of two covalent radii, or 0.3 Å with H.", "binding": "Its N is bonded to 1 Cu of the surface.", "bonds_to_the_surface": {"adsorbate N (which had bonds to 1 C and 2 H) to surface Cu (which had bonds to 1 O)": {"ang": [1.94], "bond_index_ICOBI": [0.33]}}, "height_of_its_lowest_N_over_the_outermost_O_ang": 1.39, "its_most_changed_bonds_free_and_adsorbed_ang": {"C–N": [[1.39, 1.446]], "N–H": [[1.007, 1.018], [1.007, 1.018]], "C–C": [[1.399, 1.388], [1.399, 1.392], [1.386, 1.391], [1.386, 1.39]]}, "angles_free_and_adsorbed_deg": {"at its bonded N": [[112.3, 115.4, 115.4], [107.6, 110.4, 112.2]]}, "largest_move_in_the_slab_but_for_H_ang": {"Cu": 0.88}, "shortest_distance_to_its_periodic_images_ang": 6.67}, "parts_of_the_energy_eV": {"straining_the_slab": 0.4, "straining_the_adsorbate": 0.07, "joining_the_two_in_those_shapes": -2.28}, "rVV10's_term_within_the_whole_eV": -0.47, "bader_charges_e": {"net_on_the_adsorbate's_atoms": 0.13, "at_its_closest_bonds_before_and_after": {"adsorbate N (which had bonds to 1 C and 2 H)": [-1.15, -1.11], "surface Cu (which had bonds to 1 O)": [0.33, 0.54]}}, "dipole_of_the_free_adsorbate_debye": 1.7, "shift_of_the_vacuum_level_on_adsorption_eV": -0.83, "other_relaxed_structures": [{"binding": "2 of its C are each bonded to 1 Cu of the surface. It donates 1 hydrogen bond.", "closest_bonds": ["adsorbate C (which had bonds to 2 C and 1 H) to surface Cu (which had bonds to 1 O), 2.06 Å", "adsorbate C (which had bonds to 2 C and 1 H) to surface Cu (which had bonds to 1 O), 2.22 Å"], "energy_from_the_same_zero_eV": -1.62}], "structure": {"about": "In Å, from the slab's nearest atom, with z along the outward normal.", "cell_ang": [[11.965, 0.0, 0.0], [-5.982, 10.362, 0.0], [0.0, 0.0, 30.0]], "adsorbate": ["N 0.26 -0.09 1.92", "C -0.02 -1.40 2.47", "C -1.33 -1.79 2.71", "C -1.60 -3.09 3.10", "C -0.56 -4.01 3.26", "C 0.75 -3.61 3.04", "C 1.03 -2.30 2.65", "H 1.23 0.17 2.09", "H -0.33 0.62 2.34", "H -2.14 -1.09 2.54", "H -2.63 -3.39 3.26", "H -0.78 -5.04 3.53", "H 1.56 -4.31 3.16", "H 2.05 -1.99 2.46"], "nearest_atoms_of_the_slab": ["Cu 0.00 0.00 0.00", "O 3.00 -1.47 0.35", "O -3.42 -2.17 0.50", "Cu 1.49 -2.28 -0.27", "Cu 2.93 0.23 -0.26", "O -0.49 2.99 0.64", "Cu -1.80 -2.69 -0.13", "Cu -3.56 -0.50 -0.17", "Cu -1.97 2.20 -0.01", "Cu 1.09 2.56 -0.15", "O -0.07 -6.72 0.63", "Cu -0.07 -5.04 -0.01", "O -0.08 -3.25 -0.49", "Cu 4.24 -2.65 -0.17", "O 2.83 2.07 -0.49", "O -0.41 0.08 -1.80"]}}, "orbital_levels_from_the_vacuum_eV": {"about": "A thin slab's edges differ from a thick crystal's, and may be those of either face. An empty level within 1.2 eV of the vacuum is left out.", "r²SCAN+rVV10": {"free_adsorbate": {"highest_filled": -5.13}, "clean_slab_on_the_mesh": {"highest_filled": -5.04, "lowest_empty": -4.18}, "with_the_adsorbate_on_the_mesh": {"highest_filled": -4.21, "lowest_empty": -3.31, "shares_of_those_on_the_adsorbate": [0.0, 0.01]}}, "HSE06": {"free_adsorbate": {"highest_filled": -5.62}, "clean_slab_on_the_mesh": {"highest_filled": -5.63, "lowest_empty": -3.61}, "with_the_adsorbate_on_the_mesh": {"highest_filled": -4.85, "lowest_empty": -2.78, "shares_of_those_on_the_adsorbate": [0.0, 0.01]}}}, "runs_below": "They are those on the slab with its adsorbate, and any that ran out of memory. The references' had like inputs, and are left out with their warnings. The first steps were stopped after six on purpose, which the DFT code can call a failure.", "run_times": ["relaxations with a learned potential, and not DFT, 2 runs (110 atoms): 16 to 36 s each on one shared H100.", "search for poses with the learned potential PET-MAD-S 1.6.0 and D3, 2 runs (110 atoms): 1,021 to 2,142 s each on 16 vCPUs (AMD EPYC, Intel Xeon).", "r²SCAN+rVV10 first steps from several poses in the DFT code, 6 runs (110 atoms): 190 to 671 s each on 8 vCPUs (AMD EPYC).", "r²SCAN+rVV10 relaxation, 8 runs (110 atoms): 162 to 634 s each on 8 vCPUs (AMD EPYC).", "r²SCAN+rVV10 single point, 5 runs (110 atoms): 485 to 817 s each on 8 vCPUs (AMD EPYC).", "rev-vdW-DF2 and RPBE single points (110 atoms): 81 s on 8 vCPUs (AMD EPYC).", "HSE06 single point (110 atoms): 21 s on one H200.", "ωB97M-V single point (110 atoms): 36 s on one H200."]}